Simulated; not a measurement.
{"formula": "Y12Co5Ag", "space_group": "Immm", "property": "altermagnetism and spin splitting", "method": {"name": "r²SCAN", "program": "dft", "known_error": "Its classing of a given order agreed with a second analysis for all 137 antiferromagnets in our tests, so it is as sure as the calculated order and structure."}, "notes": ["The remaining notes are on the crystal's structure and ground state.", "r²SCAN puts the magnetic metals Cr, Fe and Co too low in energy beside many of their compounds, so one that has been made can seem unstable, most of all where that element is among its competing phases.", "r²SCAN can give a metal moments that are too large, or that the real one lacks, and can choose the wrong order."], "structure": {"cell": {"a": 9.435, "b": 9.54, "c": 9.844}, "sites": [["Y", "8l", 0, 0.1964, 0.2171], ["Y", "8m", 0.2999, 0, 0.3189], ["Y", "8n", 0.2857, 0.1809, 0], ["Co", "2a", 0, 0, 0], ["Co", "4g", 0, 0.3805, 0], ["Co", "4j", 0.5, 0, 0.1096], ["Ag", "2c", 0.5, 0.5, 0]], "relaxed_in": "r²SCAN", "starting_structure": "a guess, made by putting other elements into another crystal's structure, and relaxing or resizing it with learned potentials"}, "values": {"is_altermagnet": false, "largest_spin_moment_within_a_sphere_μB": 1.51}, "ground_state": {"method": "r²SCAN", "program": "dft", "energy_above_hull_meV_per_atom": 11, "magnetic_order": "antiferromagnetic"}, "notes_on_the_results": {"notes": ["In the calculated order, spins are parallel out to 4.01 Å, and opposed in all of the Co1–Co3 pairs at 4.84 Å and in none of the Co1–Co2 pairs at 5.91 Å. An element's sites are numbered as they come in the structure. The real crystal's pattern can be another.", "It isn't an altermagnet, since a translation takes one spin's atoms to the other's, which makes the two spins' bands the same at every k-point. None of the orders that were searched is one."]}}